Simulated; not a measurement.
{"series": "Crystals in P4/mbm with 4 B and 2+4 X in the primitive cell: Hall coefficients", "what_changes": "the element X, and at times its site or the structure's type", "about": "These values are gathered from the members' own records, and the series may have further members that aren't given here. A pair of members is compared in the methods that have both. The methods disagree on it if two put it in opposite orders, each by more than any stated margin, and it's otherwise too close to tell if one is within that margin. Signs are counted likewise. A percentage is null where the mean size is within the margin. Agreement between methods doesn't show that they're right.", "quantities": [{"quantity": "the mean weak-field Hall coefficient at 295 K, for equal mean free paths, in 1e-10 m³/C", "methods_and_checks": ["Plane-wave PAW DFT, on perfect crystals at zero pressure, some of which may really be disordered, or stable only at another pressure or temperature. The main method is r²SCAN. Every method takes the main one's 0 K lattice. The transport is semiclassical, and the scattering isn't calculated: all states are assumed to have equal paths. The mean is a third of the Hall tensor's trace, and is negative for electrons. Our Hall coefficients missed their lab check, which was fixed beforehand for equal paths. In 15 nonmagnetic compounds at room temperature, two of them silicides and none an aluminide, the main method's differed from the measured ones by a median 59%, with one sign wrong, and 5 of 14 elements' signs were wrong too. For equal times the compounds' differed by 57%, with no sign wrong. With the phonons' own scattering they differed by 39%, with no sign wrong, in the 14 that gave a value. Most of the measurements are of films or were read off figures, and three doubtful ones were left out. Other studies of three of our worst misses, which we looked for only afterwards, differ from those used by up to tenfold and lie nearer to ours, so these figures may overstate our errors up to twofold."], "members": [{"member": "V3B2 (P4/mbm)", "note": "In HSE06 the program warned of a possible lower state, with a gap or unpaired spins, though true metals can get that warning too. None was searched for.", "r²SCAN": 2.63, "PBEsol": 2.5, "LAK": 2.78, "HSE06": 3.04}, {"member": "Mo3B2 (P4/mbm)", "note": "In HSE06 the program warned of a possible lower state, with a gap or unpaired spins, though true metals can get that warning too. None was searched for.", "r²SCAN": -1.17, "PBEsol": -1.25, "LAK": -1.07, "HSE06": -1.04, "r²SCAN with spin–orbit coupling": -1.13}, {"member": "Ta3B2 (P4/mbm)", "note": "In HSE06 the program warned of a possible lower state, with a gap or unpaired spins, though true metals can get that warning too. None was searched for.", "r²SCAN": 2.8, "PBEsol": 2.55, "LAK": 2.96, "HSE06": 2.93, "r²SCAN with spin–orbit coupling": 2.4}], "agreement": {"margin": 0.05, "all methods": {"on_each_member's_sign": {"agree": 3, "disagree": 0}, "on_each_pair's_order": {"agree": 2, "disagree": 1}}, "PBEsol against r²SCAN": {"on_each_member's_sign": {"agree": 3, "disagree": 0}, "on_each_pair's_order": {"agree": 2, "disagree": 0, "too_close_to_tell": 1}, "mean_difference": -0.153, "mean_absolute_difference_as_percent_of_the_mean_size": 7.0, "mean_absolute_difference_in_changes_between_members_as_percent_of_their_mean_size": 4.3}, "LAK against r²SCAN": {"on_each_member's_sign": {"agree": 3, "disagree": 0}, "on_each_pair's_order": {"agree": 3, "disagree": 0}, "mean_difference": 0.137, "mean_absolute_difference_as_percent_of_the_mean_size": 6.2, "mean_absolute_difference_in_changes_between_members_as_percent_of_their_mean_size": 1.5}, "HSE06 against r²SCAN": {"on_each_member's_sign": {"agree": 3, "disagree": 0}, "on_each_pair's_order": {"agree": 2, "disagree": 1}, "mean_difference": 0.223, "mean_absolute_difference_as_percent_of_the_mean_size": 10.2, "mean_absolute_difference_in_changes_between_members_as_percent_of_their_mean_size": 7.1}, "r²SCAN with spin–orbit coupling against r²SCAN": {"on_each_member's_sign": {"agree": 2, "disagree": 0}, "on_each_pair's_order": {"agree": 1, "disagree": 0}, "mean_difference": -0.18, "mean_absolute_difference_as_percent_of_the_mean_size": 11.1, "mean_absolute_difference_in_changes_between_members_as_percent_of_their_mean_size": 11.1}}}, {"quantity": "the mean weak-field Hall coefficient at 295 K, for equal relaxation times, in 1e-10 m³/C", "methods_and_checks": ["Plane-wave PAW DFT, on perfect crystals at zero pressure, some of which may really be disordered, or stable only at another pressure or temperature. The main method is r²SCAN. Every method takes the main one's 0 K lattice. The transport is semiclassical, and the scattering isn't calculated: all states are assumed to have equal times. The mean is a third of the Hall tensor's trace, and is negative for electrons. Our Hall coefficients missed their lab check, which was fixed beforehand for equal paths. In 15 nonmagnetic compounds at room temperature, two of them silicides and none an aluminide, the main method's differed from the measured ones by a median 59%, with one sign wrong, and 5 of 14 elements' signs were wrong too. For equal times the compounds' differed by 57%, with no sign wrong. With the phonons' own scattering they differed by 39%, with no sign wrong, in the 14 that gave a value. Most of the measurements are of films or were read off figures, and three doubtful ones were left out. Other studies of three of our worst misses, which we looked for only afterwards, differ from those used by up to tenfold and lie nearer to ours, so these figures may overstate our errors up to twofold."], "members": [{"member": "V3B2 (P4/mbm)", "note": "In HSE06 the program warned of a possible lower state, with a gap or unpaired spins, though true metals can get that warning too. None was searched for.", "r²SCAN": 2.29, "PBEsol": 2.04, "LAK": 2.44, "HSE06": 2.77}, {"member": "Mo3B2 (P4/mbm)", "note": "In HSE06 the program warned of a possible lower state, with a gap or unpaired spins, though true metals can get that warning too. None was searched for.", "r²SCAN": -1.65, "PBEsol": -1.74, "LAK": -1.57, "HSE06": -1.47, "r²SCAN with spin–orbit coupling": -1.66}, {"member": "Ta3B2 (P4/mbm)", "note": "In HSE06 the program warned of a possible lower state, with a gap or unpaired spins, though true metals can get that warning too. None was searched for.", "r²SCAN": 2.47, "PBEsol": 2.23, "LAK": 2.77, "HSE06": 2.81, "r²SCAN with spin–orbit coupling": 1.89}], "agreement": {"margin": 0.05, "all methods": {"on_each_member's_sign": {"agree": 3, "disagree": 0}, "on_each_pair's_order": {"agree": 2, "disagree": 0, "too_close_to_tell": 1}}, "PBEsol against r²SCAN": {"on_each_member's_sign": {"agree": 3, "disagree": 0}, "on_each_pair's_order": {"agree": 3, "disagree": 0}, "mean_difference": -0.193, "mean_absolute_difference_as_percent_of_the_mean_size": 9.0, "mean_absolute_difference_in_changes_between_members_as_percent_of_their_mean_size": 3.9}, "LAK against r²SCAN": {"on_each_member's_sign": {"agree": 3, "disagree": 0}, "on_each_pair's_order": {"agree": 3, "disagree": 0}, "mean_difference": 0.177, "mean_absolute_difference_as_percent_of_the_mean_size": 8.3, "mean_absolute_difference_in_changes_between_members_as_percent_of_their_mean_size": 5.3}, "HSE06 against r²SCAN": {"on_each_member's_sign": {"agree": 3, "disagree": 0}, "on_each_pair's_order": {"agree": 2, "disagree": 0, "too_close_to_tell": 1}, "mean_difference": 0.333, "mean_absolute_difference_as_percent_of_the_mean_size": 15.6, "mean_absolute_difference_in_changes_between_members_as_percent_of_their_mean_size": 7.3}, "r²SCAN with spin–orbit coupling against r²SCAN": {"on_each_member's_sign": {"agree": 2, "disagree": 0}, "on_each_pair's_order": {"agree": 1, "disagree": 0}, "mean_difference": -0.295, "mean_absolute_difference_as_percent_of_the_mean_size": 14.3, "mean_absolute_difference_in_changes_between_members_as_percent_of_their_mean_size": 13.8}}}, {"quantity": "the transverse magnetoresistance at 295 K, in 10 T and for a path of 10 nm, in %", "methods_and_checks": ["Plane-wave PAW DFT, on perfect crystals at zero pressure, some of which may really be disordered, or stable only at another pressure or temperature. The main method is r²SCAN. Every method takes the main one's 0 K lattice. The transport is semiclassical, and the scattering isn't calculated: all states are assumed to have equal paths. It's a mean over three axes at right angles, and has no lab check."], "members": [{"member": "V3B2 (P4/mbm)", "note": "In HSE06 the program warned of a possible lower state, with a gap or unpaired spins, though true metals can get that warning too. None was searched for.", "r²SCAN": 1.4, "PBEsol": 1.5, "LAK": 1.4, "HSE06": 1.3}, {"member": "Mo3B2 (P4/mbm)", "note": "In HSE06 the program warned of a possible lower state, with a gap or unpaired spins, though true metals can get that warning too. None was searched for.", "r²SCAN": 1.9, "PBEsol": 1.8, "LAK": 1.8, "HSE06": 1.7, "r²SCAN with spin–orbit coupling": 2.5}, {"member": "Ta3B2 (P4/mbm)", "note": "In HSE06 the program warned of a possible lower state, with a gap or unpaired spins, though true metals can get that warning too. None was searched for.", "r²SCAN": 1.7, "PBEsol": 1.7, "LAK": 1.6, "HSE06": 1.6, "r²SCAN with spin–orbit coupling": 1.4}], "agreement": {"margin": 0.01, "all methods": {"on_each_member's_sign": {"agree": 3, "disagree": 0}, "on_each_pair's_order": {"agree": 3, "disagree": 0}}, "PBEsol against r²SCAN": {"on_each_member's_sign": {"agree": 3, "disagree": 0}, "on_each_pair's_order": {"agree": 3, "disagree": 0}, "mean_difference": 0.0, "mean_absolute_difference_as_percent_of_the_mean_size": 4.0, "mean_absolute_difference_in_changes_between_members_as_percent_of_their_mean_size": 40.0}, "LAK against r²SCAN": {"on_each_member's_sign": {"agree": 3, "disagree": 0}, "on_each_pair's_order": {"agree": 3, "disagree": 0}, "mean_difference": -0.0667, "mean_absolute_difference_as_percent_of_the_mean_size": 4.0, "mean_absolute_difference_in_changes_between_members_as_percent_of_their_mean_size": 20.0}, "HSE06 against r²SCAN": {"on_each_member's_sign": {"agree": 3, "disagree": 0}, "on_each_pair's_order": {"agree": 3, "disagree": 0}, "mean_difference": -0.133, "mean_absolute_difference_as_percent_of_the_mean_size": 8.0, "mean_absolute_difference_in_changes_between_members_as_percent_of_their_mean_size": 20.0}, "r²SCAN with spin–orbit coupling against r²SCAN": {"on_each_member's_sign": {"agree": 2, "disagree": 0}, "on_each_pair's_order": {"agree": 1, "disagree": 0}, "mean_difference": 0.15, "mean_absolute_difference_as_percent_of_the_mean_size": 25.0, "mean_absolute_difference_in_changes_between_members_as_percent_of_their_mean_size": 450.0}}}]}